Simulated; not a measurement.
{"formula": "Y3Co2Sn3", "space_group": "Cmcm", "property": "magnetic ground state among collinear orders", "method": {"name": "r²SCAN", "program": "dft", "known_error": "On metals of V to Ni other than oxides and halides in our tests, it told rightly whether a magnet has a net moment or is an antiferromagnet in 82 of 96, made strong magnets' net moments 14% too large on average, and gave moments to 13 of 22 that have no magnetic order. Its competing phases and elements may have used any of our builds. Put on one zero, their energies agreed within 0.13 meV per atom in nine of ten, but about one magnetic run in fifty ended in another state."}, "notes": ["The moments are spins alone, and a site's is that within a sphere whose radius is about 0.4 of its atom's shortest bond.", "A label such as Y2 counts that element's sites, in the structure's order.", "The values with spin–orbit coupling rest on a further run, with no atom moved and the spins started along c. All the others leave it out.", "r²SCAN puts the magnetic metals Cr, Fe and Co too low in energy beside many of their compounds, so one that has been made can seem unstable, most of all where that element is among its competing phases.", "Plain r²SCAN's moments in the antiferromagnetic metals that we tested were about right where the measured ones are large, but 1 to 2 μB too high where those are about 2 μB or less. Plain r²SCAN also gives moments, small or large, to many metals that have no magnetic order."], "caution": "Some of these results are doubtful; see the notes after them.", "values": {"magnetic_order": "antiferromagnetic", "kind_of_order_is_decided_in_this_method": true, "net_moment_μB_per_formula_unit": 0.0, "site_moments_μB": {"Y2": [0.05, -0.05], "Co": [1.48, -1.48]}, "with_spin_orbit": {"sizes_of_spin_moments_μB": {"Co": 1.48}}, "without_it_on_the_same_k_points": {"sizes_of_spin_moments_μB": {"Co": 1.48}}, "list_of_orders": [{"order": "the ground state's order (spins opposed in none of the Co–Co pairs at 4.12 Å, half at 4.14 Å and none at 5.44 Å)", "energy_meV_per_magnetic_atom": -25}, {"order": "spins opposed in none of the Co–Co pairs at 4.12 Å, half at 4.14 Å and all at 5.44 Å", "energy_meV_per_magnetic_atom": -21}, {"order": "spins opposed in none of the Co–Co pairs at 4.12 Å, all at 4.14 Å and all at 5.44 Å", "energy_meV_per_magnetic_atom": -13.4}, {"order": "spins opposed in none of the Co–Co pairs at 4.12 Å, all at 4.14 Å and none at 5.44 Å", "energy_meV_per_magnetic_atom": -9.6}, {"order": "parallel spins", "energy_meV_per_magnetic_atom": 0}, {"order": "spins opposed in all of the Co–Co pairs at 4.12 Å, all at 4.14 Å and none at 5.44 Å", "energy_meV_per_magnetic_atom": 5.5}]}, "structure": {"cell": {"a": 4.464, "b": 10.882, "c": 14.788}, "sites": [["Y", "4c", 0, 0.1435, 0.25], ["Y", "8f", 0, 0.423, 0.1094], ["Co", "8f", 0, 0.3007, 0.6109], ["Sn", "4c", 0, 0.8466, 0.25], ["Sn", "8f", 0, 0.1343, 0.0375]], "relaxed_in": "r²SCAN", "starting_structure": "a calculated one from the Alexandria database"}, "ground_state": {"method": "r²SCAN", "program": "dft", "energy_above_hull_meV_per_atom": 81}, "notes_on_the_results": {"notes": ["By their coarse meshes of k-points, the list's energies can be several meV off.", "Spins are opposed in 1/3 of the Co–Co pairs at 4.12 Å and in all at 4.46 Å. The spins form (110) layers 1.6 to 2.5 Å apart, two up and two down.", "This is the lowest state found from 14 collinear starts. The list's distances and energies, per Co, are from rougher runs with fewer k-points, on the structure relaxed from parallel spins. With the two compared states relaxed and with the full k-points, this state lies 28 meV per Co below parallel spins. The list leaves out further states, from +4.0 up.", "In its magnetic order, a distortion strains the crystal by up to 0.2% and shifts atoms by up to 0.03 Å, which is averaged out in the structure that is given."]}}